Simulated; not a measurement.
{"formula": "Y3Ga5", "space_group": "Pnma", "property": "plasma frequency and Fermi velocity", "method": {"name": "r²SCAN", "program": "The DFT code and BoltzTraP2 26.3.1", "known_error": "In our tests on 28 metals, its plasma frequencies missed the measured ones by 13% in the median and were mostly too high, most of all in the magnets Fe and FeSn, at 1.7 and 2.6 times the measured."}, "notes": ["BoltzTraP2 interpolated the bands from 1008 irreducible k-points. The sums over the Fermi surface are at 300 K, without spin–orbit coupling. The plasma frequency is Drude's, unscreened. All electrons are taken to have one mean free path λ, which isn't calculated. Correlations that make electrons heavier are left out."], "caution": "The crystal's structure or ground state is in some doubt; see the notes after the results.", "values": {"plasma_frequency_eV": 2.29, "rms_fermi_velocity_1e5_m_per_s": 3.04, "resistivity_times_mean_free_path_1e-16_ohm_m2": 31.4, "lowest_plasma_frequency_eV": 2.07, "highest_plasma_frequency_eV": 2.49, "resistivity_times_mean_free_path_along_best_axis_1e-16_ohm_m2": 26.6, "resistivity_times_mean_free_path_along_worst_axis_1e-16_ohm_m2": 38.2}, "structure": {"cell": {"a": 11.437, "b": 9.62, "c": 6.13}, "sites": [["Y", "4c", 0.0785, 0.25, 0.149], ["Y", "8d", 0.1489, 0.5115, 0.6118], ["Ga", "4c", 0.0043, 0.25, 0.6286], ["Ga", "4c", 0.2539, 0.25, 0.819], ["Ga", "4c", 0.3031, 0.25, 0.4058], ["Ga", "8d", 0.0892, 0.5553, 0.1284]], "relaxed_in": "r²SCAN", "starting_structure": "a calculated one from the Materials Cloud three-dimensional crystals database, as copied in the data set Massive Atomic Diversity"}, "ground_state": {"method": "r²SCAN", "program": "dft", "energy_above_hull_meV_per_atom": 30, "magnetic_order": "none"}, "notes_on_the_results": {"notes": ["The plasma frequency is 2.49 eV along b, 2.29 along a and 2.07 along c, with a root mean square of 2.29. On their own k-mesh, these sums have 0.46 states per eV and atom at the Fermi level.", "The resistivity times λ is 26.6 × 10⁻¹⁶ Ω m² along b, 31.5 along a and 38.2 along c, with a harmonic mean of 31.4.", "The remaining notes are on the crystal's structure and ground state.", "Learned potentials relaxed some other structures of this formula and put them higher, and DFT didn't calculate them, so one may still be lower."]}, "run_times": {"this_property": ["r²SCAN single point with band energies, 9 runs (32 atoms, 72 k-points): from 33 s (bands at 30 k-points) to 6.8 min (bands at 1,008 k-points) on 16 vCPUs (AMD EPYC), summing to 22 min.", "BoltzTraP2, band interpolation and Boltzmann transport, 5 runs (32 atoms): from 3 s (10 bands, 156 irreducible k-points) to 8 s (12 bands, 1,008 irreducible k-points) on 4 vCPUs (AMD EPYC), summing to 23 s.", "Together these used 6.0 vCPU-hours."]}}